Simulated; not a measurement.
{"material": "amorphous Al₂O₃ on InGaP₂", "family": "amorphous insulators on silicon, germanium and other cubic channels", "design": {"channel": "InGaP2", "host": "Al", "guest": null, "share": 0.5, "nitrogen": 0}, "what": "one periodic stack of amorphous Al₂O₃ and InGaP₂(001), with two interfaces", "formula": "Al62Ga24In24O105P40", "method": "A stack is periodic, with two abrupt interfaces on InGaP₂(001), and has no native oxide, interlayer, hydrogen or fixed charge. Both of the channel's faces end in Ga and In. The insulator has just enough extra anions to take the electrons of the faces' cut bonds. The channel is an unstrained, ordered cell of eight atoms, and not a random alloy. The insulator was melted and quenched between the faces by the learned potential PET-MAD, with every mass set to 25 u, under restraints that keep the channel whole, its back bonds free of anions, the anions apart and the film unpolarised. Then r²SCAN relaxed it for up to about eight steps at one k-point, with the channel's inner planes held, and lined up the two sides by the potentials at their atoms. The insulator's edges are medians over 6 cells of the glass alone, which PET-MAD quenched and r²SCAN relaxed. They are from PBE0 with 1/ε∞ of exact exchange, in one snapshot of PET-MAD's zero-point and 300 K vibrations. The channel's edges are HSE06's at r²SCAN's lattice, with the valence edge raised as spin–orbit coupling raises r²SCAN's. The code is our DFT code, but for the channel's lattice and spin–orbit shift and the glass's ε∞, which are VASP's.", "check_against_measurements": {"summary": "This method failed its check, against internal photoemission from one group on 12 channels and photoemission from seven groups on silicon. Between channels, a change in the insulator's conduction edge over the channel's valence edge was 0.68 eV off (root mean square), where 0.5 was allowed and predicting no change gives 0.70. A change of insulator was 0.69 eV off for electrons, against 0.64, and 0.87 for holes, against 0.92. Without silica, both were about twice as far off as predicting no change. Against internal photoemission, the conduction edges of insulators other than silica lay 0.5 eV too low on silicon, on average, and 0.5 eV too high on germanium. Barriers for holes were 0.7 eV too high on average, and Al₂O₃'s and HfO₂'s on silicon 0.9 to 2.3 eV too high. Nine of the alloy channels weren't compared, SiGe among them. The channel's gap, which the barrier for electrons subtracts, is unchecked, as are the density, the permittivity and the bonds.", "properties": {}}, "caveats": ["The potential feels no long-range field, and it sets where the ions near the interface end up, and so the interface's dipole. Melting eight pairs again in r²SCAN moved their mean barriers by up to 0.7 eV, and the standard errors leave that out.", "A stack has a gap if r²SCAN gives it over 0.3 eV at its one k-point. The others are averaged in, and the mean is unsound if they are the majority.", "By our own rule, a cell is partly crystallised if its cations' strongest Bragg peak is over half a perfect crystal's. Glassy ones have 0.15 to 0.4 of it, and some lie between.", "The hybrid's gaps of these glasses can miss those of real films by about 2 eV either way. Silica's is 9.9 eV against a measured 8.9 (Afanas'ev and Stesmans, 2000)."], "this_stack": {"electron_barrier_ev": 2.429, "hole_barrier_ev": 3.079, "r2scan_gap_at_one_k_point_ev": 1.98}, "mean_of_all_stacks": {"electron_barrier_ev": 2.255, "hole_barrier_ev": 3.254, "percent_with_a_gap": 100.0}, "partly_crystallised": false, "strongest_bragg_peak_of_the_cations": 0.168, "mean_atom_of_the_channel_faces": {"bonds_to_insulator_anions": 2.25, "bonds_to_insulator_cations": 0.562, "bonds_along_the_face": 0.0, "share_with_under_four_bonds": 0.062}, "largest_force_left_ev_angstrom": 0.029, "quench_ps": 13.8, "structure_from_learned_potential": {"lattice_angstrom": [[11.355, 0.0, 0.0], [0.0, 11.355, 0.0], [0.0, 0.0, 31.974]], "sites_fractional": [["Ga", 0.977, 0.9975, 0.4522], ["In", 0.2821, 0.2952, 0.4444], ["Ga", 0.9918, 0.4921, 0.4333], ["In", 0.2144, 0.7203, 0.4436], ["Ga", 0.5293, 0.01, 0.4368], ["In", 0.75, 0.2322, 0.4358], ["Ga", 0.512, 0.4799, 0.4486], ["In", 0.7659, 0.7586, 0.4515], ["P", 0.1201, 0.3704, 0.3962], ["P", 0.395, 0.1383, 0.3987], ["P", 0.1067, 0.8781, 0.4047], ["P", 0.3889, 0.6188, 0.4069], ["P", 0.6151, 0.371, 0.3971], ["P", 0.8935, 0.1161, 0.3971], ["P", 0.6231, 0.8605, 0.4], ["P", 0.8829, 0.6364, 0.3987], ["Ga", 0.0031, 0.2464, 0.3538], ["In", 0.2524, 0.0047, 0.359], ["Ga", 0.0008, 0.7572, 0.3553], ["In", 0.2553, 0.5033, 0.355], ["Ga", 0.5003, 0.2514, 0.3525], ["In", 0.7491, 0.9956, 0.3549], ["Ga", 0.4988, 0.7452, 0.3567], ["In", 0.75, 0.5032, 0.3556], ["P", 0.1144, 0.125, 0.3107], ["P", 0.3856, 0.375, 0.3107], ["P", 0.1144, 0.625, 0.3107], ["P", 0.3856, 0.875, 0.3107], ["P", 0.6144, 0.125, 0.3107], ["P", 0.8856, 0.375, 0.3107], ["P", 0.6144, 0.625, 0.3107], ["P", 0.8856, 0.875, 0.3107], ["Ga", 0.0, 0.0, 0.2663], ["In", 0.25, 0.25, 0.2663], ["Ga", 0.0, 0.5, 0.2663], ["In", 0.25, 0.75, 0.2663], ["Ga", 0.5, 0.0, 0.2663], ["In", 0.75, 0.25, 0.2663], ["Ga", 0.5, 0.5, 0.2663], ["In", 0.75, 0.75, 0.2663], ["P", 0.1144, 0.375, 0.222], ["P", 0.3856, 0.125, 0.222], ["P", 0.1144, 0.875, 0.222], ["P", 0.3856, 0.625, 0.222], ["P", 0.6144, 0.375, 0.222], ["P", 0.8856, 0.125, 0.222], ["P", 0.6144, 0.875, 0.222], ["P", 0.8856, 0.625, 0.222], ["Ga", 0.0, 0.25, 0.1776], ["In", 0.25, 0.0, 0.1776], ["Ga", 0.0, 0.75, 0.1776], ["In", 0.25, 0.5, 0.1776], ["Ga", 0.5, 0.25, 0.1776], ["In", 0.75, 0.0, 0.1776], ["Ga", 0.5, 0.75, 0.1776], ["In", 0.75, 0.5, 0.1776], ["P", 0.1144, 0.125, 0.1332], ["P", 0.3856, 0.375, 0.1332], ["P", 0.1144, 0.625, 0.1332], ["P", 0.3856, 0.875, 0.1332], ["P", 0.6144, 0.125, 0.1332], ["P", 0.8856, 0.375, 0.1332], ["P", 0.6144, 0.625, 0.1332], ["P", 0.8856, 0.875, 0.1332], ["Ga", 0.9968, 0.9982, 0.0867], ["In", 0.2588, 0.2422, 0.0903], ["Ga", 0.0012, 0.4977, 0.0916], ["In", 0.2477, 0.7572, 0.0872], ["Ga", 0.4978, 0.0047, 0.0876], ["In", 0.7488, 0.2516, 0.0889], ["Ga", 0.497, 0.5027, 0.0912], ["In", 0.7464, 0.7605, 0.0887], ["P", 0.1326, 0.3854, 0.0508], ["P", 0.3775, 0.1196, 0.0402], ["P", 0.1184, 0.8852, 0.0371], ["P", 0.3934, 0.6321, 0.0459], ["P", 0.6148, 0.3872, 0.0479], ["P", 0.8809, 0.1286, 0.0427], ["P", 0.638, 0.9116, 0.0449], ["P", 0.8803, 0.6198, 0.0479], ["Ga", 0.0162, 0.2609, 0.0125], ["In", 0.22, 0.0492, 0.9832], ["Ga", 0.0294, 0.7124, 0.0125], ["In", 0.273, 0.4973, 0.0018], ["Ga", 0.5003, 0.2598, 0.0063], ["In", 0.7442, 0.0482, 0.9818], ["Ga", 0.5168, 0.775, 0.013], ["In", 0.7238, 0.5322, 0.0017], ["O", 0.2584, 0.7716, 0.5036], ["O", 0.5582, 0.7776, 0.9134], ["Al", 0.2203, 0.8706, 0.5451], ["Al", 0.3773, 0.0667, 0.5044], ["O", 0.43, 0.9527, 0.4756], ["Al", 0.6522, 0.1402, 0.518], ["O", 0.0401, 0.8372, 0.7995], ["O", 0.1009, 0.5781, 0.4675], ["O", 0.416, 0.8733, 0.9871], ["Al", 0.3763, 0.6663, 0.8148], ["Al", 0.3851, 0.8852, 0.6217], ["O", 0.8385, 0.6501, 0.7737], ["O", 0.6571, 0.3404, 0.8852], ["Al", 0.1848, 0.2002, 0.6802], ["O", 0.7021, 0.9977, 0.5383], ["Al", 0.916, 0.64, 0.8831], ["O", 0.1603, 0.1129, 0.7214], ["O", 0.0249, 0.0995, 0.4907], ["O", 0.8583, 0.9139, 0.5831], ["O", 0.7346, 0.3977, 0.624], ["O", 0.8715, 0.4122, 0.4586], ["Al", 0.8194, 0.5082, 0.8027], ["O", 0.4199, 0.0311, 0.598], ["O", 0.2724, 0.7122, 0.7772], ["Al", 0.7448, 0.5747, 0.6475], ["O", 0.6847, 0.4588, 0.7855], ["O", 0.8855, 0.5764, 0.6876], ["O", 0.7777, 0.9052, 0.9369], ["O", 0.7921, 0.5081, 0.5383], ["Al", 0.7137, 0.5139, 0.899], ["Al", 0.4615, 0.668, 0.89], ["O", 0.9147, 0.0294, 0.7078], ["O", 0.2061, 0.4286, 0.9447], ["O", 0.7066, 0.0919, 0.7625], ["O", 0.552, 0.4109, 0.5578], ["Al", 0.3163, 0.3012, 0.8356], ["Al", 0.7942, 0.971, 0.7368], ["O", 0.7322, 0.7414, 0.5184], ["O", 0.0648, 0.1515, 0.9702], ["O", 0.4062, 0.9792, 0.6708], ["Al", 0.1922, 0.8501, 0.7848], ["O", 0.4601, 0.1317, 0.7528], ["O", 0.2712, 0.0142, 0.5418], ["Al", 0.7568, 0.4264, 0.4939], ["O", 0.2757, 0.809, 0.6547], ["O", 0.0679, 0.7115, 0.8903], ["Al", 0.9545, 0.1072, 0.6626], ["O", 0.9905, 0.7873, 0.6533], ["O", 0.346, 0.1397, 0.8473], ["Al", 0.9848, 0.6348, 0.6494], ["O", 0.9473, 0.4273, 0.8105], ["O", 0.3357, 0.7258, 0.9204], ["O", 0.7253, 0.7265, 0.6758], ["O", 0.0453, 0.9907, 0.6462], ["O", 0.7149, 0.2798, 0.4986], ["Al", 0.328, 0.3114, 0.628], ["O", 0.4625, 0.3763, 0.8182], ["O", 0.8791, 0.593, 0.6118], ["Al", 0.8285, 0.6895, 0.7187], ["Al", 0.2232, 0.7067, 0.8818], ["O", 0.9329, 0.3371, 0.5868], ["Al", 0.6968, 0.7663, 0.9382], ["Al", 0.0594, 0.4785, 0.9447], ["Al", 0.9978, 0.8849, 0.6083], ["O", 0.3593, 0.2643, 0.5738], ["O", 0.4578, 0.3888, 0.6385], ["Al", 0.196, 0.5306, 0.5907], ["O", 0.9054, 0.8215, 0.7289], ["O", 0.9891, 0.975, 0.8795], ["O", 0.2637, 0.1653, 0.6348], ["O", 0.1611, 0.8724, 0.7245], ["Al", 0.5215, 0.3964, 0.8691], ["O", 0.7953, 0.6519, 0.923], ["Al", 0.589, 0.4353, 0.6103], ["Al", 0.3292, 0.0692, 0.8968], ["O", 0.3382, 0.804, 0.575], ["Al", 0.0514, 0.8436, 0.8567], ["Al", 0.1379, 0.4944, 0.5116], ["O", 0.5354, 0.9954, 0.818], ["O", 0.4946, 0.1661, 0.5189], ["O", 0.6121, 0.1967, 0.9689], ["Al", 0.0336, 0.3846, 0.8522], ["Al", 0.9094, 0.4902, 0.5729], ["Al", 0.0201, 0.8957, 0.6967], ["Al", 0.6998, 0.0107, 0.8138], ["O", 0.2969, 0.1734, 0.936], ["O", 0.323, 0.5999, 0.8596], ["O", 0.4788, 0.3863, 0.7327], ["Al", 0.3831, 0.6765, 0.7382], ["O", 0.6961, 0.184, 0.5739], ["Al", 0.8913, 0.7913, 0.7927], ["Al", 0.4059, 0.0646, 0.8008], ["O", 0.9893, 0.2424, 0.8797], ["O", 0.8761, 0.8914, 0.4809], ["O", 0.5628, 0.1649, 0.6785], ["Al", 0.2775, 0.6567, 0.6537], ["Al", 0.7455, 0.0357, 0.5928], ["O", 0.6408, 0.9754, 0.6284], ["Al", 0.127, 0.1938, 0.5117], ["Al", 0.3806, 0.2631, 0.7364], ["Al", 0.6322, 0.8495, 0.6644], ["O", 0.0593, 0.1176, 0.8069], ["O", 0.642, 0.6944, 0.9849], ["O", 0.8406, 0.1338, 0.6275], ["O", 0.0455, 0.2343, 0.6561], ["Al", 0.4968, 0.6676, 0.5992], ["O", 0.5116, 0.788, 0.633], ["O", 0.6532, 0.0891, 0.4621], ["O", 0.2669, 0.1656, 0.4881], ["O", 0.6892, 0.9044, 0.8599], ["O", 0.3543, 0.5977, 0.6105], ["O", 0.1827, 0.3617, 0.8487], ["O", 0.1323, 0.1828, 0.5674], ["O", 0.1368, 0.6023, 0.6379], ["Al", 0.8293, 0.9322, 0.8803], ["O", 0.0895, 0.8473, 0.5685], ["O", 0.1937, 0.3873, 0.6126], ["O", 0.7862, 0.902, 0.7864], ["O", 0.414, 0.3853, 0.4824], ["O", 0.2732, 0.9916, 0.7845], ["O", 0.4482, 0.9678, 0.8979], ["O", 0.1357, 0.347, 0.499], ["O", 0.6377, 0.5958, 0.5969], ["O", 0.8004, 0.5554, 0.8556], ["Al", 0.7018, 0.2824, 0.9339], ["O", 0.5565, 0.5423, 0.8884], ["Al", 0.1774, 0.1233, 0.7748], ["O", 0.0903, 0.6024, 0.978], ["Al", 0.5913, 0.088, 0.725], ["O", 0.6568, 0.9425, 0.7087], ["Al", 0.5385, 0.4537, 0.7783], ["O", 0.4013, 0.3648, 0.9792], ["O", 0.3918, 0.341, 0.8884], ["Al", 0.3487, 0.6853, 0.5366], ["O", 0.7324, 0.4334, 0.948], ["Al", 0.4727, 0.4689, 0.6858], ["Al", 0.5395, 0.8883, 0.8624], ["O", 0.2111, 0.8299, 0.8467], ["O", 0.2834, 0.2454, 0.7804], ["O", 0.4623, 0.5932, 0.7758], ["O", 0.3578, 0.5837, 0.6946], ["O", 0.4198, 0.8157, 0.7259], ["O", 0.2973, 0.3046, 0.691], ["O", 0.9976, 0.4966, 0.8949], ["Al", 0.3822, 0.8679, 0.9353], ["Al", 0.8008, 0.8814, 0.5306], ["O", 0.9751, 0.3572, 0.9647], ["O", 0.2501, 0.9566, 0.9282], ["O", 0.8201, 0.1797, 0.9385], ["O", 0.6379, 0.5319, 0.4828], ["Al", 0.9665, 0.1112, 0.8482], ["Al", 0.6536, 0.6057, 0.5358], ["Al", 0.7952, 0.2692, 0.6036], ["Al", 0.4551, 0.315, 0.5332], ["Al", 0.9681, 0.224, 0.9333], ["Al", 0.5115, 0.0658, 0.6422], ["O", 0.8154, 0.072, 0.8471], ["O", 0.2629, 0.5536, 0.5392], ["O", 0.4999, 0.6634, 0.5423], ["O", 0.6047, 0.5275, 0.6693], ["Al", 0.3173, 0.3248, 0.9344], ["O", 0.8908, 0.7839, 0.8536], ["Al", 0.0747, 0.2844, 0.6033], ["O", 0.4714, 0.7586, 0.8424], ["Al", 0.2868, 0.1224, 0.5825], ["Al", 0.3079, 0.8942, 0.7016], ["O", 0.0574, 0.5199, 0.5589]]}, "structure_after_r2scan": {"lattice_angstrom": [[11.355, 0.0, 0.0], [0.0, 11.355, 0.0], [0.0, 0.0, 31.974]], "sites_fractional": [["Ga", 0.9714, 0.9905, 0.4519], ["In", 0.2772, 0.2892, 0.4444], ["Ga", 0.9875, 0.4871, 0.4331], ["In", 0.2101, 0.7136, 0.4433], ["Ga", 0.5257, 0.0064, 0.4361], ["In", 0.7475, 0.227, 0.4357], ["Ga", 0.5065, 0.4732, 0.4491], ["In", 0.7609, 0.7524, 0.4514], ["P", 0.1174, 0.3665, 0.3959], ["P", 0.3934, 0.1369, 0.3982], ["P", 0.105, 0.874, 0.4048], ["P", 0.3871, 0.6161, 0.4072], ["P", 0.6126, 0.3671, 0.3972], ["P", 0.8926, 0.1132, 0.3967], ["P", 0.6211, 0.8565, 0.3997], ["P", 0.8812, 0.6342, 0.3987], ["Ga", 0.0006, 0.2443, 0.3535], ["In", 0.2505, 0.0021, 0.3593], ["Ga", 0.9997, 0.7553, 0.3552], ["In", 0.2534, 0.5012, 0.3555], ["Ga", 0.4989, 0.25, 0.3522], ["In", 0.7469, 0.9935, 0.3551], ["Ga", 0.4969, 0.7431, 0.3565], ["In", 0.7478, 0.5006, 0.356], ["P", 0.1144, 0.125, 0.3107], ["P", 0.3856, 0.375, 0.3107], ["P", 0.1144, 0.625, 0.3107], ["P", 0.3856, 0.875, 0.3107], ["P", 0.6144, 0.125, 0.3107], ["P", 0.8856, 0.375, 0.3107], ["P", 0.6144, 0.625, 0.3107], ["P", 0.8856, 0.875, 0.3107], ["Ga", 0.0, 0.0, 0.2663], ["In", 0.25, 0.25, 0.2663], ["Ga", 0.0, 0.5, 0.2663], ["In", 0.25, 0.75, 0.2663], ["Ga", 0.5, 0.0, 0.2663], ["In", 0.75, 0.25, 0.2663], ["Ga", 0.5, 0.5, 0.2663], ["In", 0.75, 0.75, 0.2663], ["P", 0.1144, 0.375, 0.222], ["P", 0.3856, 0.125, 0.222], ["P", 0.1144, 0.875, 0.222], ["P", 0.3856, 0.625, 0.222], ["P", 0.6144, 0.375, 0.222], ["P", 0.8856, 0.125, 0.222], ["P", 0.6144, 0.875, 0.222], ["P", 0.8856, 0.625, 0.222], ["Ga", 0.0, 0.25, 0.1776], ["In", 0.25, 0.0, 0.1776], ["Ga", 0.0, 0.75, 0.1776], ["In", 0.25, 0.5, 0.1776], ["Ga", 0.5, 0.25, 0.1776], ["In", 0.75, 0.0, 0.1776], ["Ga", 0.5, 0.75, 0.1776], ["In", 0.75, 0.5, 0.1776], ["P", 0.1144, 0.125, 0.1332], ["P", 0.3856, 0.375, 0.1332], ["P", 0.1144, 0.625, 0.1332], ["P", 0.3856, 0.875, 0.1332], ["P", 0.6144, 0.125, 0.1332], ["P", 0.8856, 0.375, 0.1332], ["P", 0.6144, 0.625, 0.1332], ["P", 0.8856, 0.875, 0.1332], ["Ga", 0.9954, 0.9981, 0.0865], ["In", 0.2578, 0.2426, 0.09], ["Ga", 0.0006, 0.4978, 0.0912], ["In", 0.2467, 0.757, 0.0867], ["Ga", 0.4968, 0.0047, 0.0876], ["In", 0.7484, 0.2512, 0.0888], ["Ga", 0.497, 0.5016, 0.0908], ["In", 0.7473, 0.7588, 0.0884], ["P", 0.1288, 0.3831, 0.0499], ["P", 0.3733, 0.1156, 0.0402], ["P", 0.1142, 0.8817, 0.0364], ["P", 0.3898, 0.6282, 0.0455], ["P", 0.6123, 0.3837, 0.0473], ["P", 0.8767, 0.1245, 0.0423], ["P", 0.6349, 0.9081, 0.0447], ["P", 0.8779, 0.6165, 0.0468], ["Ga", 0.012, 0.2563, 0.0119], ["In", 0.2141, 0.0411, 0.9834], ["Ga", 0.0262, 0.709, 0.0103], ["In", 0.2671, 0.4944, 0.0004], ["Ga", 0.4948, 0.2557, 0.0062], ["In", 0.7372, 0.0405, 0.9818], ["Ga", 0.5124, 0.7709, 0.0131], ["In", 0.7214, 0.5278, 0.0003], ["O", 0.2525, 0.7627, 0.5034], ["O", 0.5483, 0.7671, 0.9131], ["Al", 0.2134, 0.8615, 0.5447], ["Al", 0.3696, 0.0583, 0.5028], ["O", 0.4222, 0.9463, 0.473], ["Al", 0.6466, 0.1328, 0.5175], ["O", 0.0295, 0.8241, 0.7991], ["O", 0.0978, 0.5715, 0.467], ["O", 0.4113, 0.8676, 0.9867], ["Al", 0.3632, 0.6554, 0.8153], ["Al", 0.3767, 0.8732, 0.6216], ["O", 0.8282, 0.638, 0.7731], ["O", 0.6468, 0.3313, 0.885], ["Al", 0.176, 0.1875, 0.6798], ["O", 0.6972, 0.9902, 0.5371], ["Al", 0.9047, 0.6288, 0.8829], ["O", 0.1483, 0.1015, 0.721], ["O", 0.0149, 0.095, 0.4901], ["O", 0.851, 0.9047, 0.5829], ["O", 0.7278, 0.3873, 0.6237], ["O", 0.8652, 0.4074, 0.4575], ["Al", 0.8082, 0.4967, 0.8024], ["O", 0.411, 0.0193, 0.5981], ["O", 0.2605, 0.7003, 0.7773], ["Al", 0.7375, 0.5621, 0.6468], ["O", 0.6735, 0.4477, 0.7849], ["O", 0.8776, 0.5647, 0.6874], ["O", 0.7686, 0.8964, 0.9361], ["O", 0.7869, 0.501, 0.5379], ["Al", 0.702, 0.5022, 0.8984], ["Al", 0.4502, 0.6576, 0.8903], ["O", 0.9034, 0.0177, 0.7074], ["O", 0.1989, 0.4193, 0.9439], ["O", 0.696, 0.0791, 0.7621], ["O", 0.5448, 0.3998, 0.5582], ["Al", 0.3055, 0.2894, 0.8354], ["Al", 0.7839, 0.9583, 0.7365], ["O", 0.7267, 0.734, 0.518], ["O", 0.0594, 0.1455, 0.9697], ["O", 0.3978, 0.9667, 0.6709], ["Al", 0.1811, 0.8384, 0.7846], ["O", 0.45, 0.1196, 0.7522], ["O", 0.2652, 0.0049, 0.5405], ["Al", 0.7513, 0.4198, 0.4935], ["O", 0.2671, 0.797, 0.6543], ["O", 0.0563, 0.7018, 0.891], ["Al", 0.9453, 0.0968, 0.6628], ["O", 0.9818, 0.7759, 0.6527], ["O", 0.3357, 0.1281, 0.8472], ["Al", 0.9772, 0.6233, 0.6493], ["O", 0.9361, 0.4162, 0.81], ["O", 0.3255, 0.7161, 0.9212], ["O", 0.717, 0.7139, 0.6751], ["O", 0.0358, 0.9799, 0.6464], ["O", 0.7111, 0.2727, 0.4986], ["Al", 0.3196, 0.2994, 0.6276], ["O", 0.4518, 0.3636, 0.818], ["O", 0.8721, 0.5815, 0.6116], ["Al", 0.8192, 0.6774, 0.7182], ["Al", 0.2118, 0.6975, 0.8829], ["O", 0.9259, 0.3268, 0.5862], ["Al", 0.6878, 0.7577, 0.9377], ["Al", 0.0531, 0.4709, 0.9436], ["Al", 0.99, 0.8747, 0.6082], ["O", 0.3526, 0.2524, 0.5733], ["O", 0.449, 0.3765, 0.6383], ["Al", 0.1896, 0.5198, 0.5905], ["O", 0.895, 0.8099, 0.7284], ["O", 0.9776, 0.9642, 0.8785], ["O", 0.2528, 0.154, 0.6338], ["O", 0.1509, 0.8605, 0.7241], ["Al", 0.5101, 0.385, 0.869], ["O", 0.7852, 0.6415, 0.9229], ["Al", 0.581, 0.4233, 0.6107], ["Al", 0.3214, 0.0595, 0.897], ["O", 0.3293, 0.7946, 0.5748], ["Al", 0.0395, 0.8316, 0.8563], ["Al", 0.1319, 0.487, 0.5112], ["O", 0.5245, 0.9834, 0.8174], ["O", 0.488, 0.1575, 0.5173], ["O", 0.6048, 0.1892, 0.969], ["Al", 0.0231, 0.3741, 0.8515], ["Al", 0.9033, 0.48, 0.5725], ["Al", 0.0099, 0.8848, 0.6964], ["Al", 0.6889, 0.9989, 0.8132], ["O", 0.2936, 0.1633, 0.9369], ["O", 0.3106, 0.5902, 0.8603], ["O", 0.4689, 0.3744, 0.7326], ["Al", 0.371, 0.6632, 0.7386], ["O", 0.6883, 0.1749, 0.5735], ["Al", 0.8808, 0.779, 0.7924], ["Al", 0.3948, 0.0535, 0.8005], ["O", 0.9796, 0.2321, 0.8791], ["O", 0.8707, 0.884, 0.4802], ["O", 0.5556, 0.1524, 0.6779], ["Al", 0.2699, 0.6447, 0.6537], ["Al", 0.7378, 0.0264, 0.5921], ["O", 0.6333, 0.9636, 0.6275], ["Al", 0.1194, 0.187, 0.5109], ["Al", 0.3707, 0.2512, 0.7364], ["Al", 0.6251, 0.8378, 0.6635], ["O", 0.047, 0.1057, 0.8062], ["O", 0.6368, 0.6894, 0.9851], ["O", 0.8329, 0.1235, 0.6269], ["O", 0.0375, 0.2229, 0.6554], ["Al", 0.4906, 0.6554, 0.5994], ["O", 0.504, 0.7769, 0.6325], ["O", 0.6501, 0.0837, 0.4613], ["O", 0.258, 0.156, 0.4865], ["O", 0.679, 0.8928, 0.8592], ["O", 0.3473, 0.587, 0.6104], ["O", 0.1715, 0.3504, 0.847], ["O", 0.125, 0.1732, 0.5663], ["O", 0.1291, 0.5908, 0.6376], ["Al", 0.8182, 0.9227, 0.8799], ["O", 0.0821, 0.8405, 0.5681], ["O", 0.1861, 0.3761, 0.6118], ["O", 0.7761, 0.89, 0.7861], ["O", 0.4085, 0.3773, 0.4824], ["O", 0.2617, 0.9801, 0.7845], ["O", 0.4397, 0.9578, 0.8974], ["O", 0.1291, 0.34, 0.4979], ["O", 0.6319, 0.5856, 0.5965], ["O", 0.789, 0.5442, 0.8554], ["Al", 0.6939, 0.2735, 0.9338], ["O", 0.5445, 0.5314, 0.8883], ["Al", 0.1657, 0.1113, 0.7744], ["O", 0.0859, 0.5952, 0.9769], ["Al", 0.5814, 0.0761, 0.7246], ["O", 0.6471, 0.9301, 0.708], ["Al", 0.5269, 0.4421, 0.7783], ["O", 0.3956, 0.3604, 0.9787], ["O", 0.3805, 0.3295, 0.888], ["Al", 0.3422, 0.6763, 0.5367], ["O", 0.7239, 0.4246, 0.9475], ["Al", 0.4637, 0.4564, 0.6856], ["Al", 0.5296, 0.8765, 0.8621], ["O", 0.1994, 0.8182, 0.8468], ["O", 0.2736, 0.2319, 0.7801], ["O", 0.4494, 0.5806, 0.7765], ["O", 0.3488, 0.5708, 0.6946], ["O", 0.4081, 0.8017, 0.7259], ["O", 0.2889, 0.2911, 0.6906], ["O", 0.9888, 0.4866, 0.8939], ["Al", 0.374, 0.8588, 0.9353], ["Al", 0.7958, 0.8737, 0.5302], ["O", 0.9684, 0.3504, 0.9641], ["O", 0.242, 0.9477, 0.9282], ["O", 0.8128, 0.1712, 0.9385], ["O", 0.632, 0.5249, 0.4831], ["Al", 0.9549, 0.1007, 0.8477], ["Al", 0.6486, 0.599, 0.536], ["Al", 0.7882, 0.259, 0.6032], ["Al", 0.4485, 0.3051, 0.5332], ["Al", 0.9607, 0.216, 0.9331], ["Al", 0.5035, 0.0529, 0.6421], ["O", 0.8036, 0.0625, 0.8465], ["O", 0.2569, 0.5445, 0.539], ["O", 0.4935, 0.6543, 0.5426], ["O", 0.5955, 0.5146, 0.6682], ["Al", 0.3104, 0.3151, 0.9349], ["O", 0.8805, 0.7716, 0.8531], ["Al", 0.0675, 0.2728, 0.6029], ["O", 0.4594, 0.7477, 0.8423], ["Al", 0.2801, 0.1111, 0.5819], ["Al", 0.2981, 0.8811, 0.7013], ["O", 0.0508, 0.5108, 0.5583]]}, "definitions": "The barrier for holes is the channel's valence edge less the insulator's, and that for electrons is the insulator's conduction edge less the channel's. By our own rule, the glass's valence edge passes over one filled level for every 20 anions, which in oxides usually puts it 0.2 to 0.7 eV under the highest, and with nitrogen can put it further. Its conduction edge passes over up to as many empty levels that are spread over fewer than ten atoms.", "run_times": ["r²SCAN and HSE06 on the channel's crystal in our DFT code (8 atoms): 85 s on 16 vCPUs (Intel Xeon).", "melt, quench and vibrations of the glass with PET-MAD, 6 runs (125 atoms): 1,840 to 2,189 s each on 4 vCPUs (Intel Xeon).", "r²SCAN relaxation of the glass in our DFT code, 6 runs (125 atoms): 111 to 282 s each on 16 vCPUs (AMD EPYC, Intel Xeon).", "levels of the glass in our DFT code, once with HSE06 and twice with dielectric-dependent PBE0, 6 runs (125 atoms): 141 to 354 s each on 16 vCPUs (AMD EPYC, Intel Xeon).", "melt and quench of the insulator on the channel with PET-MAD, 10 runs (255 atoms): 770 to 1,916 s each on 16 vCPUs (AMD EPYC, Intel Xeon).", "r²SCAN relaxation of the stack in our DFT code, 10 runs (255 atoms): 123 to 372 s each on 16 vCPUs (AMD EPYC)."]}